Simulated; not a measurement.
{"formula": "Ba3TaN3Cl2", "space_group": "P6_3cm", "property": "refractive index and optical absorption", "method": {"name": "r²SCAN by independent particles, moved to HSE06's gap, without excitons, local fields, phonons or spin–orbit coupling", "program": "dft", "known_error": "In our tests on 54 crystals with direct gaps over 1.2 eV, it missed the refractive index measured below the gap by 3% on average, while Abbe numbers were about a quarter too high, and absorption near the edge was often only half the measured."}, "notes": ["The onsets share the error of HSE06's gap. We have no test on such crystals, and in our tests on other compounds of early transition metals HSE06 was usually wider than the measured gap, mostly an edge of absorption, by 0.4 to 1.0 eV.", "The remaining notes are on the crystal's structure and ground state.", "The gap in r²SCAN is typically 20 to 30% too narrow, by our tests."], "values": {"refractive_index_at_long_wavelengths": 2.12, "electronic_permittivity": 4.51, "refractive_index_at_589_nm": 2.21, "refractive_index_at_589_nm_by_polarisation": {"across c": 2.24, "along c": 2.17}, "birefringence_at_long_wavelengths": 0.066, "birefringence_at_589_nm": 0.069, "abbe_number": 16, "onset_of_direct_absorption_at_1_per_μm_eV": 3.34, "onset_above_band_gap_eV": 0.38, "onset_of_direct_absorption_at_10_per_μm_eV": 3.84, "direct_absorption_at_589_nm_per_μm": 0, "efficiency_of_an_ideal_solar_cell_0.5_μm_thick_by_direct_absorption_percent": 2.1}, "structure": {"cell": {"a": 15.079, "c": 6.407}, "sites": [["Ba", "6c", 0.1992, 0, 0], ["Ba", "12d", 0.1595, 0.4695, 0.4308], ["Ta", "6c", 0.423, 0, 0.9657], ["N", "6c", 0.4871, 0, 0.6896], ["N", "12d", 0.1143, 0.4035, 0.0072], ["Cl", "2a", 0, 0, 0.2488], ["Cl", "4b", "1/3", "2/3", 0.1893], ["Cl", "6c", 0.2293, 0, 0.4962]], "relaxed_in": "r²SCAN", "starting_structure": "a calculated one from the Materials Project"}, "ground_state": {"method": "r²SCAN", "program": "dft", "energy_above_hull_meV_per_atom": 0, "magnetic_order": "none"}, "notes_on_the_results": {"notes": ["Every transition is moved up by 0.72 eV, which makes the least direct gap 3.05 eV, as in HSE06. The band gap in HSE06 is 2.96 eV, and without phonons nothing is absorbed between the two.", "The transition across r²SCAN's least direct gap, at M, is forbidden or nearly so: its Kane energy 2|p|²/m is under 0.01 eV. The first transition at that point whose mean Kane energy is 1 eV or more lies 0.80 eV higher.", "Some polarisation reaches 1 per μm at 3.20 eV, and at 3.44 eV all of them do, a spread of 0.24 eV. By axis, it is first reached at 3.34 eV across c and 3.20 eV along c. In between, the strongest absorption falls back to 0.69 per μm, at 3.32 eV.", "Up to 10 eV, the mean ε₂, smoothed by 0.1 eV, has peaks of 3.8 at 4.7 eV, 4.1 at 6.2 eV and 4.9 at 9.3 eV.", "Sunlight (AM1.5G) offers 2.1 mA/cm² above the band gap of 2.96 eV, of which a film 500 nm thick on a mirror, with no reflection at its front, absorbs 0.9 by direct transitions. With only the radiative loss of a perfect absorber with that gap, a film's efficiency would be 2.1%."]}, "run_times": {"this_property": ["HSE06 single point with band energies (54 atoms, 12 k-points, bands at 1 k-point): 80 s on 32 vCPUs (AMD EPYC).", "r²SCAN single point with independent-particle optics (54 atoms, 20 k-points, 568 bands, k·p interpolation between the k-points): 2.5 min on 16 vCPUs (AMD EPYC).", "r²SCAN single point with independent-particle optics (54 atoms, 20 k-points, 1 k-point for the optics, 210 empty bands): 81 s on 16 vCPUs (AMD EPYC).", "Together these used 1.7 vCPU-hours."]}}